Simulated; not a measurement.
{"fragment": "TiCpN", "formula": "TiC5H5N", "abbreviations": {"Cp": "cyclopentadienyl, C5H5"}, "face": "TiN(100)", "about": "Part of a network of reactions for the thermal atomic layer deposition of TiN on itself. The slab was cut from the crystal at rev-vdW-DF2's lattice (a = 4.230 Å), and is 6.4 Å thick, with its lowest 50% of atoms held and N and Ti outermost. In rev-vdW-DF2 it had the lowest surface energy of 6 endings with the film's own formula, of 6 low-index faces that aren't polar, each in its smallest cell. In rev-vdW-DF2's tests of this slab with Cl, CO and an adatom, a finer k-mesh than the energies' moved an energy of adsorption by up to 0.03 eV (1.4%), a wider cell (where the site was the same) by 0.010 eV (0.5%), and more held layers by 0.12 eV (6.2%), where the percentages are of those energies' mean size. Its low work function can bring the program's warning of density in the vacuum, but 7.5 Å more vacuum moved the energies of NH₃, NH₂ and Br by under 0.001 eV (0.1% of their binding). Vibrations are taken on a rigid slab, so by the reduced mass the stretch of a bond to one of its N, other than H's, can be a quarter or more too low.", "method": "Plane-wave PAW DFT. rev-vdW-DF2 made the structures and vibrations, from starts that learned potentials proposed, and r²SCAN+rVV10, optB88-vdW and RPBE are single points on those structures. optB88-vdW is close kin to rev-vdW-DF2, so their agreement shows little, and RPBE has no dispersion, so it binds large fragments too weakly. A star marks what is adsorbed. Each fragment is alone in its cell on a clean face, where a film that grows is crowded and rough. Energies are electronic, with no zero-point energy unless they say so. The slab is Ti48N48, with its lowest 48 atoms held, in a cell of 1.07 nm² by 25 Å, with a dipole correction. Its k-mesh is 2×2 shifted for structures and 3×3 for energies, which are extrapolated from a Gaussian smearing of 0.2 eV. Each energy had a search for lower electronic states. rev-vdW-DF2's also tested for a magnet, and the other methods have spin only where it found one. Free molecules and solids were relaxed in rev-vdW-DF2 too, in cells and meshes of their own, and each method has one cutoff for them and the slab. Atoms count as bonded within 1.22 times the sum of their covalent radii plus 0.1 Å, and hollows of different stacking aren't told apart. Wavenumbers are with the slab held still, so by the reduced mass the stretch of a bond to one of its atoms is too low, by up to about half where that atom is much the lighter.", "search": "The learned potential PET-MAD relaxed 112 starts, which were made by docking it at random sites. It then tried 96 changes to the lowest. Another learned potential relaxed 144 more starts. DFT relaxed 2 of the proposed structures.", "known_errors": ["Against 9 binding energies of H, O and small molecules on Ru, Rh and Ir, derived from measurements, the mean absolute error was 0.33 eV (29% of the mean size) in rev-vdW-DF2, 0.49 (43%) in r²SCAN+rVV10, 0.33 (29%) in optB88-vdW and 0.29 (25%) in RPBE. In rev-vdW-DF2, all of them were too strong. RPBE's error is mostly that of NH₃ and two alkanes, which it binds too weakly or not at all. In rev-vdW-DF2, 7 differences between them of over 0.2 eV (0.61 on average) were 25% off, and 100% had the right sign. So rev-vdW-DF2 missed our pass mark (0.2 eV and 25%, with differences under 50% off and 85% right in sign). Trends between faces are barely tested. No measured case had a halogen, a precursor or a large ligand, or was on Mo or a compound.", "In all 26 whole reactions that were checked against tabulated enthalpies (of metal halides, carbonyls and RuO₄), all four methods put the way from the gaseous precursor to the film too far uphill, by a mean 1.6 to 1.9 eV a molecule (47% to 57% of the mean size). Their spread doesn't show this error, and how it's shared among the steps is unknown.", "A random 75 early fragments were searched again, about three times as hard and from another seed. In rev-vdW-DF2 that found a state over 0.1 eV lower (3% of a mean formation energy) in 6 of them, by at most 0.8 eV. The larger ones among them had had about 50 to 65 starts on PET-MAD, where later ones have 112."], "first_starts_that_became_something_else_on_PET-MAD": {"Ti([CH]1[CH][CH]2[CH][N]2[CH]1)*": 2, "Ti(cyclo[CCHCHCHCH])(NH)*": 1, "TiH(cyclo[CCHCHCHCH])N*": 1}, "formation_energy_eV": {"reaction": "Ti(solid) + 5 CH4(g) + NH3(g) → TiCpN* + 9 H2(g)", "rev-vdW-DF2": 4.37, "r²SCAN+rVV10": 4.72, "optB88-vdW": 4.06, "RPBE": 6.0, "range": "1.94 eV, 41% of their mean size (0.66 eV without RPBE)", "signs": "agree"}, "in_rev-vdW-DF2": {"bonded": "Ti to 1 N and 4 Ti; N to 1 Ti", "bonds_to_the_slab_Å": {"Ti1–N(s)": [2.01], "Ti1–Ti(s)": [2.76, 3.08, 3.08, 3.16], "N12–Ti(s)": [1.82]}, "own_bonds_Å": {"Ti1–C2": 2.42, "Ti1–C4": 2.39, "C2–C4": 1.42, "Ti1–C6": 2.39, "C4–C6": 1.42, "Ti1–C8": 2.42, "C6–C8": 1.42, "Ti1–C10": 2.45, "C2–C10": 1.43, "C8–C10": 1.43, "Ti1–N12": 1.79}, "bader_charge_e": -0.36, "bader_charges_e": {"Ti1": 1.49, "C2": -0.16, "C4": -0.14, "C6": -0.14, "C8": -0.16, "C10": -0.23, "N12": -1.23}, "work_function_eV": {"clean": 3.17, "with_it": 3.67}, "d_band_centre_of_the_bonded_atoms_when_clean_eV": 0.79, "moment_of_the_cell_μB": 1.1, "largest_move_of_a_slab_atom_Å": 0.42, "wavenumbers_cm-1": "53 73 90 94 154 191 195 266 308 385 600 601 625 743 758 770 775 826 828 864 868 993 1000 1042 1053 1112 1239 1340 1349 1410 1421 3055 3128 3134 3142 3151", "structure_Å": "Ti1 0.00 0.00 2.05; C2 -1.92 0.78 3.30; H3 -2.37 1.75 3.09; C4 -0.87 0.53 4.22; H5 -0.34 1.27 4.80; C6 -0.60 -0.87 4.20; H7 0.18 -1.37 4.77; C8 -1.48 -1.48 3.28; H9 -1.53 -2.54 3.04; C10 -2.31 -0.46 2.72; H11 -3.20 -0.63 2.11; N12 1.75 0.36 2.06; Ti(s) -2.25 -0.45 -0.11; Ti(s) -0.52 2.13 -0.11; Ti(s) 2.05 0.41 0.26; Ti(s) 0.33 -2.17 -0.11; N(s) -0.12 -0.03 0.05"}, "run_times": ["a search for a fragment's poses with the learned potential PET-MAD (108 atoms): 620 s on 16 vCPUs (AMD EPYC).", "relaxations with a learned potential, and not DFT (108 atoms): 26 s on one shared H100.", "rev-vdW-DF2 relaxation of a slab, 3 runs (96 to 108 atoms): 72 to 550 s each on 16 vCPUs (AMD EPYC, Intel Xeon).", "rev-vdW-DF2 single point on a slab, with a search for lower electronic states, 2 runs (96 atoms): 53 to 339 s each on 16 vCPUs (AMD EPYC, Intel Xeon).", "r²SCAN+rVV10 single point on a slab, with a search for lower electronic states (96 atoms): 141 s on 16 vCPUs (AMD EPYC).", "optB88-vdW single point on a slab, with a search for lower electronic states (96 atoms): 53 s on 16 vCPUs (AMD EPYC).", "RPBE single point on a slab, with a search for lower electronic states (96 atoms): 125 s on 16 vCPUs (Intel Xeon).", "rev-vdW-DF2 single point on a slab, with a search for lower electronic states (108 atoms): 571 s on 32 vCPUs (Intel Xeon).", "rev-vdW-DF2 force constants of an adsorbate by finite differences in the DFT code, 2 runs (108 atoms): 869 to 1,222 s each on 16 vCPUs (AMD EPYC).", "r²SCAN+rVV10 single point on a slab, with a search for lower electronic states (108 atoms): 719 s on 32 vCPUs (Intel Xeon).", "optB88-vdW single point on a slab, with a search for lower electronic states (108 atoms): 213 s on 32 vCPUs (AMD EPYC).", "RPBE single point on a slab, with a search for lower electronic states (108 atoms): 159 s on 32 vCPUs (AMD EPYC)."]}